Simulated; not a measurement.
{"film": "amorphous In–Ga–Zn oxide (In:Ga:Zn = 2:3:1)", "defect": "an oxygen vacancy", "method": "Plane-wave PAW DFT in VASP 6.6.1, with the potentials In_d, Ga_d_GW, Zn, O and H, at 450 eV, in a periodic amorphous cell of about 72 metal atoms, made self-consistent at the one k-point (¼, ¼, ¼). Each run begins with a rough one in PBEsol, which in a charged cell gives a BRMIX warning, as it starts from neutral atoms. Every run is a single point at a structure that r²SCAN relaxed in our DFT code, in a cell that a learned potential had quenched. A defect's structure is a minimum from a search about one site. It needn't be the lowest there, nor its charge the stable one. The cell has one defect for about 100 O, and a uniform background cancels any charge. Its O are matched to the perfect film's by the least movement, which also names any vacant site, and a distance from the defect is from the nearest of that site and its H. r²SCAN and LAK are meta-GGAs, and HSE06 is a screened hybrid. A shift is a core electron's binding energy, as XPS sees it, less its element's mean in the perfect cell. An initial-state shift has no hole, and is that of the depth of r²SCAN's 1s level, for the metals too. A shift with the hole comes from the cost in total energy of taking an electron from one atom's O 1s, In 3d, Ga 2p or Zn 2p shell and out of the cell, while the valence electrons relax, without spin, and the atoms and the other core electrons are held. That cost less the 1s level's depth is set against its mean over eight O, or two atoms of that metal, drawn at random from the perfect cell, and the difference is added to the initial-state shift. A defect's cell is aligned with the perfect one on the levels of the half of the atoms that lie furthest from the defect. The atoms described are any hydroxyl's O, the nearest metal to any H on metal and, where electrons are trapped, the nearby metal or pair of metals whose spheres gain most s electrons in r²SCAN. Beside an H, those must also match the metals that hold the electrons in our DFT code. If that leaves no O or no metal, the most changed one is added, which is that within 4 Å whose 1s level the defect moves most, up or down. In, Ga and Zn count as bonded to O within 2.65, 2.35 and 2.5 Å, and to H within 2.45, 2.2 and 2.25, and H to O within 1.3.", "film's_making": "The film is modelled by 8 cubic, periodic and stoichiometric cells of 174 atoms, with no surface and no hydrogen of their own. A learned potential cooled each from a melt, at 10 K/ps from 1,900 to 700 K, at no pressure. r²SCAN relaxed the cells to zero pressure, though a cube keeps a shear stress of about 1 GPa, and aged them: it put a vacancy (neutral, and +2) or a proton at each O, or a hydride beside each metal atom, relaxed, undid that and relaxed again, and kept any form that was over 0.04 eV lower with no O–O or metal–metal bond. A wider search can still find lower ones. A sputtered or ALD film isn't made so, and its structure may differ.", "known_errors": "An initial-state shift can have the wrong sign beside a defect: in our first 450 or so defects, r²SCAN's hole added 0.4 to 1.0 eV at a hydroxyl, and took 0.3 to 1.0 eV from a metal with trapped electrons, 0.2 ± 0.1 from a hydride's metal and 0.1 ± 0.2 from an O beside a vacancy. Beside a charged defect that was alone, with no free carriers, the shifts would be roughly 0.2 eV higher for each positive charge and lower for each negative one, which can be 100% of them, and that isn't added. The few drawn atoms leave the zero of the shifts with a hole unsure by about 0.04 eV, or 8% of a shift of 0.5 eV. In five defects' cells, a cutoff of 600 eV or four k-points moved r²SCAN's shifts by at most 0.01 eV, or 2% of their mean size. Between gases, such shifts were within about 5% of those of PySCF with all electrons, though each metal had only two or three gases. No larger cell was tried, and no second code has repeated a film.", "lab_check": "Against hydroxyls' measured O 1s shifts in eight crystalline hydroxides and oxyhydroxides, r²SCAN's were 14% (0.16 eV) off on average, mostly too small, which passes our bar of 25%. LAK's and HSE06's were 12% off. In amorphous InGaZnO₄, ZnGa₂O₄ and ZnAl₂O₄, seven separations of O 1s from a metal's line, less the same in that metal's own oxide, were 92% (0.23 eV) off in r²SCAN, which misses that bar, though the sources themselves scatter by 0.1 to 0.3 eV. The shifts of metal–metal bonds in GaSe and InSe had the right sign and were 33% too small, but are too few for a test. No shift at a vacancy or a hydride was checked.", "series": "XPS shifts: oxygen vacancies in amorphous In–Ga–Zn oxide (In:Ga:Zn = 2:3:1)", "cell": {"name": "cell 8, site 119", "atoms_with_no_defect": "In24 Ga36 Zn12 O102", "side_Å": 12.92, "film's_density_g/cm³": 5.81}, "charge": "+2", "metals_about_the_vacant_site_in_the_perfect_film": "InGaZn", "atoms_within_4_Å_of_the_defect_or_described_below,_by_their_numbers_in_this_cell,_xyz_in_Å": "the vacant site: 0.00 0.00 0.00; Zn 71: -1.61 -1.58 -0.52; O 149: -1.34 1.39 1.36; In 20: 1.10 1.37 -1.70; Ga 48: -0.53 0.13 2.55; O 166: 1.13 -0.69 2.29; O 108: -1.79 -1.30 1.57; O 120: -2.22 0.11 -1.69; O 111: -0.69 2.58 -1.32; In 3: -2.46 1.68 -0.35; O 131: 2.00 -2.11 -0.81; O 97: -0.72 -2.14 -2.16; In 19: 1.68 -2.44 1.28; O 145: 0.27 0.47 -3.33; O 132: -0.13 -3.32 0.61; O 72: 1.95 2.88 -0.55; O 119: 2.79 0.31 -2.29; Ga 45: 0.87 -2.99 -2.03; O 147: 0.02 1.80 3.37; Ga 31: -1.48 -0.03 -3.66; Ga 26: -1.30 -3.08 2.16", "about_this_form": ["A wider search in r²SCAN has since found a lower form at this site and charge.", "The film doesn't go back once this defect is undone, so its changes include a lasting rearrangement."], "atoms": [{"line": "O 1s of atom 120", "is": "the most changed O within 4 Å", "neighbours_(and_how_many_O_each_metal_has)": "In at 2.08 Å (5 O), Ga at 2.11 Å (5 O), In at 2.14 Å (5 O), Zn at 2.14 Å (4 O)", "from_the_defect_Å": 2.79, "in_the_perfect_film": "Ga at 1.98 Å (5 O), Zn at 2.04 Å (4 O), In at 2.09 Å (5 O), In at 2.21 Å (6 O)", "moved_from_there_Å": 0.21, "initial-state_shift_in_r²SCAN_eV": 0.38, "of_which_the_change_from_the_perfect_film_eV": 0.77, "shift_with_the_hole_eV": {"r²SCAN": -0.02, "LAK": -0.04, "HSE06": 0.0}}, {"line": "In 3d of atom 20", "is": "the most changed metal within 4 Å", "neighbours": "O at 2.03, 2.08, 2.09 and 2.20 Å; nearest metal Zn at 3.10 Å", "from_the_defect_Å": 2.44, "in_the_perfect_film": "O at 2.06, 2.08, 2.14, 2.20 and 2.32 Å; nearest metal Zn at 3.20 Å", "moved_from_there_Å": 0.42, "initial-state_shift_in_r²SCAN_eV": 1.19, "of_which_the_change_from_the_perfect_film_eV": 0.8, "shift_with_the_hole_eV": {"r²SCAN": 1.05, "LAK": 1.09, "HSE06": 1.18}}], "other_atoms_within_4_Å": {"columns": "the atom (and its neighbours), its distance from the defect in Å, its initial-state shift in r²SCAN, and the change in that from the perfect film, in eV", "rows": ["Zn 71 (4 O) 2.32 0.52 0.69", "O 149 (InGa2, was InGa3) 2.36 0.07 -0.42", "Ga 48 (5 O) 2.61 0.41 0.06", "O 166 (InGa2) 2.65 -0.10 -0.14", "O 108 (Ga3Zn, was Ga3) 2.72 1.19 0.53", "O 111 (In3Ga) 2.98 1.21 0.22", "In 3 (5 O) 3.00 0.16 0.01", "O 131 (InGa2) 3.01 0.11 -0.06", "O 97 (InGaZn) 3.12 -0.34 0.11", "In 19 (5 O) 3.23 -0.05 -0.17", "O 145 (InGaZn2) 3.37 0.30 0.41", "O 132 (In2Ga) 3.38 0.02 -0.02", "O 72 (In3Zn) 3.52 0.96 0.46", "O 119 (InGa2Zn) 3.63 0.24 -0.09", "Ga 45 (4 O) 3.71 -0.14 -0.06", "O 147 (Ga3) 3.82 -0.16 -0.68", "Ga 31 (5 O) 3.95 0.24 0.52", "Ga 26 (5 O) 3.98 0.60 0.20"]}, "initial-state_shifts_in_r²SCAN_of_the_cell's_101_O": {"mean_change_from_the_perfect_film_of_the_12_within_4_Å_eV": 0.09, "greatest_eV": {"here": 1.21, "at_the_same_sites_in_the_perfect_film": 0.98}, "number_over_+0.8_eV": {"here": 4, "at_the_same_sites_in_the_perfect_film": 3}}, "rough_addition_to_the_shifts_beside_the_defect_if_it_were_alone,_with_no_background_or_free_carriers,_as_a_point_charge_in_the_film's_calculated_static_permittivity_eV": 0.4, "mean_seconds_for_one_hole_on_16_vCPUs,_with_the_last_two_starting_from_r²SCAN's_orbitals": {"the start in PBEsol": 375, "r²SCAN": 590, "LAK": 664, "HSE06": 3562}, "run_times": ["r²SCAN ground state, with core levels and field gradients, in VASP, 2 runs (173 to 174 atoms): 537 to 685 s each on 16 vCPUs (Intel Xeon).", "single points with a core hole in r²SCAN, then LAK, then HSE06, in VASP, 2 runs (173 atoms): 5,155 to 5,231 s each on 16 vCPUs (AMD EPYC).", "LAK ground state, with core levels and field gradients, in VASP (173 atoms): 936 s on 16 vCPUs (AMD EPYC).", "HSE06 ground state, with core levels and field gradients, in VASP (173 atoms): 4,289 s on 16 vCPUs (AMD EPYC)."]}